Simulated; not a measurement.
{"formula": "MgSb", "space_group": "Pbca", "property": "spin–orbit splittings at the band edges", "method": {"name": "r²SCAN with spin–orbit coupling", "program": "dft", "known_error": "In our tests on 11 semiconductors with no atom heavier than tellurium, r²SCAN's split-off energies were typically 5% under the measured ones (in Carrier and Wei, arXiv:cond-mat/0403409), while its gaps are usually too narrow, and its spin splittings have had only one test against measurement (Sakano et al., arXiv:1205.3005)."}, "notes": ["The bands, and so the gap, were made self-consistent with spin–orbit coupling, with no atom moved.", "The crystal has an inversion, which with time reversal keeps every level twofold, so no band's spins are split.", "Coordinates of k are in the reciprocal axes of the conventional cell.", "The remaining notes are on the crystal's structure and ground state.", "Without spin–orbit coupling, a narrow gap in r²SCAN+rVV10 of a compound of Sb, Te, Hg or Tl can be too wide as well as too narrow."], "values": {"r²SCAN_gap_without_the_coupling_eV": 0.56, "r²SCAN_gap_with_the_coupling_eV": 0.49, "valence_top_at": "near k = (0.5, 0.04, 0)", "conduction_bottom_at": "near k = (0.46, 0, 0.4)", "valence_spin_splitting_meV": 0, "valence_spin_splitting_coefficient_α_eV_Å": 0, "conduction_spin_splitting_meV": 0, "conduction_spin_splitting_coefficient_α_eV_Å": 0}, "structure": {"cell": {"a": 6.42, "b": 8.471, "c": 7.898}, "sites": [["Mg", "8c", 0.0144, 0.1001, 0.1872], ["Sb", "8c", 0.167, 0.1069, 0.5499]], "relaxed_in": "r²SCAN+rVV10", "starting_structure": "a calculated one from the Alexandria database"}, "ground_state": {"method": "r²SCAN+rVV10", "program": "dft", "energy_above_hull_meV_per_atom": 48, "magnetic_order": "none"}, "notes_on_the_results": {"notes": ["Without the coupling, neither edge is a threefold level that lies clear of the other bands, so no split-off energy is given."]}, "run_times": {"this_property": ["r²SCAN single point, 2 runs (16 atoms): 10 s (24 k-points) and 25 s (96 k-points) on 4 vCPUs (AMD EPYC).", "r²SCAN single point with band energies, 3 runs (16 atoms, 54 k-points): from 10 s (bands at 30 k-points) to 17 s (bands at 88 k-points) on 16 vCPUs (AMD EPYC), summing to 37 s.", "r²SCAN+SOC single point with band energies (16 atoms, 48 k-points, with a search for the band edges over many further k-points): 23 s on 16 vCPUs (AMD EPYC).", "Together these used 18 vCPU-minutes."]}}